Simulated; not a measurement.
{"material": "Ge/In₀.₅₆₂₅Ga₀.₄₃₇₅P₀.₈₇₅Sb₀.₁₂₅ on GaAs(110)", "family": "junctions between semiconductors of different families", "design": {"substrate": "GaAs", "face": "110", "first": "Ge", "second": "In0.5625Ga0.4375P0.875Sb0.125"}, "junction": "Ge/In₀.₅₆₂₅Ga₀.₄₃₇₅P₀.₈₇₅Sb₀.₁₂₅ on GaAs(110)", "substrate": "GaAs", "face": "110", "method": "VASP. Each layer is strained to the substrate's lattice and relaxed in r²SCAN+rVV10. Its band edges are HSE06's, plus the shift that spin–orbit coupling gives the valence edge in r²SCAN. A superlattice of the two, relaxed in r²SCAN, lines them up. An alloy's conduction edge is the centre of its lowest unfolded valley. Its valence edge comes from the centre of its cell's three top levels, split again by the standard three-band formula, with its parents' calculated splitting under this strain and the cell's own strength of spin–orbit coupling.", "check_against_measurements": {"summary": "Against 14 measured junctions between families, the barrier for holes missed by 0.38 eV on average and by up to 0.75. Ten have germanium or its tin alloy as one side, six of them from one laboratory, and all ten steps came out too large in size. Only two join a III–V to a II–VI, and both came out about 0.2 eV too small. The other two, with silicon and copper chloride, came out 0.6 eV too small, and silicon-rich layers were left out of these rules after that was seen. Ten were measured on (001), where the offset depends on the interface's make-up, and all were calculated on (110). Barriers for electrons missed by 0.34 on average, their changes were no better than predicting none, and the gaps weren't scored.", "properties": {"barrier for holes": {"bar": "missed, with values 0.38 eV off on average against a bar of 0.34, though its error in a change is 0.17 where predicting no change has 0.49", "least_change_taken_as_resolved": "0.65 eV"}}, "failed": {"barrier for electrons": "an error in a change of 0.34 eV, against a bar of 0.17 and 0.33 for predicting no change"}}, "limits": "The atoms are at rest and the interfaces abrupt. Each layer is taken as coherent and uniform, whether or not it could be grown so. This method's gaps are mostly too small, by up to about 0.3 eV in cubic III–V compounds, 0.5 in cubic II–VI ones and 0.9 in ZnO, so it can close a narrow gap that is really open. Real interfaces between families mix and dope each other, which is left out. Against the centre of the top levels in cells of 256 atoms, in r²SCAN without spin–orbit coupling, an alloy's valence edge was mostly within 0.04 eV, but up to 0.12 too low in alloys of very unlike anions, whose highest, partly localised level lay up to 0.18 above it. The small cell also mixes the valleys, so the conduction edge can lie 0.3 eV above the cell's lowest level, and is then uncertain by about 0.1.", "definition": "A barrier is the step in energy that a carrier meets in passing from the first layer into the second, as the mean of the superlattice's two interfaces. For electrons it is the second layer's conduction edge less the first's, and for holes the first layer's valence edge less the second's.", "barriers_eV": {"HSE06": {"electrons": 0.141, "holes": 0.517}, "HSE06 with spin–orbit coupling": {"electrons": 0.141, "holes": 0.548}}, "alignment_as_calculated": "of type I, with both carriers in the first layer, though its smaller barrier is near enough to zero for the method's error to change the type", "first_layer": {"material": "Ge", "cell": "four atoms", "unstrained_a_by_Vegards_law_A": 5.65, "mean_strain_in_plane_percent": 0.02, "strain_along_growth_axis_percent": 0.04, "mean_tensile_stress_in_plane_GPa": -0.0, "mean_bond_lengths_A": {"Ge–Ge": 2.447}, "band_gap_eV": {"HSE06": 0.806, "HSE06 with spin–orbit coupling": 0.711}, "HSE06_valleys_above_conduction_edge_eV": {"L": [0.0, 0.0, -0.0, -0.0], "Γ": [0.08], "Δ": [0.24, 0.24, 0.24], "X": [0.44, 0.44, 0.44]}, "r2SCAN_splitting_of_top_two_valence_bands_eV": 0.002, "structure_before_relaxing": {"cell_A": [[3.996, 0.0, 0.0], [0.0, 5.651, 0.0], [0.0, 0.0, 3.995]], "symbols": ["Ge", "Ge", "Ge", "Ge"], "positions_A": [[0.0, 0.0, 0.999], [0.0, 1.413, 2.996], [1.998, 2.826, 2.996], [1.998, 4.238, 0.999]]}, "structure_after_relaxing": {"cell_A": [[3.996, 0.0, 0.0], [0.0, 5.651, 0.0], [0.0, 0.0, 3.997]], "symbols": ["Ge", "Ge", "Ge", "Ge"], "positions_A": [[0.0, 0.0, 0.999], [-0.0, 1.413, 2.998], [1.998, 2.826, 2.998], [1.998, 4.238, 0.999]]}}, "second_layer": {"material": "In0.5625Ga0.4375P0.875Sb0.125", "cell": "one special quasirandom structure of 32 atoms", "unstrained_a_by_Vegards_law_A": 5.77, "mean_strain_in_plane_percent": -2.06, "strain_along_growth_axis_percent": 1.34, "mean_tensile_stress_in_plane_GPa": -3.1, "mean_bond_lengths_A": {"Ga–P": 2.371, "Ga–Sb": 2.566, "In–P": 2.525, "In–Sb": 2.701}, "band_gap_eV": {"HSE06": 1.465, "HSE06 with spin–orbit coupling": 1.4}, "HSE06_valleys_above_conduction_edge_eV": {"Γ": [0.0], "X": [0.47, 0.48, 0.1], "Δ": [0.5, 0.51, 0.15], "L": [0.53, 0.52, 0.17, 0.24]}, "splitting_of_top_two_valence_bands_from_its_parents_under_this_strain_eV": 0.116, "small_cells_own_highest_level_above_the_valence_edge_eV": 0.07, "structure_before_relaxing": {"cell_A": [[7.992, 0.0, 0.0], [0.0, 11.302, 0.0], [0.0, 0.0, 8.263]], "symbols": ["In", "P", "In", "P", "Ga", "P", "In", "P", "Ga", "P", "In", "P", "Ga", "P", "Ga", "P", "In", "P", "In", "P", "In", "Sb", "Ga", "P", "In", "P", "Ga", "Sb", "In", "P", "Ga", "P"], "positions_A": [[0.0, 0.0, 1.033], [0.0, 1.413, 3.099], [1.998, 2.826, 3.099], [1.998, 4.238, 1.033], [0.0, 0.0, 5.164], [0.0, 1.413, 7.23], [1.998, 2.826, 7.23], [1.998, 4.238, 5.164], [0.0, 5.651, 1.033], [0.0, 7.064, 3.099], [1.998, 8.476, 3.099], [1.998, 9.889, 1.033], [0.0, 5.651, 5.164], [0.0, 7.064, 7.23], [1.998, 8.476, 7.23], [1.998, 9.889, 5.164], [3.996, 0.0, 1.033], [3.996, 1.413, 3.099], [5.994, 2.826, 3.099], [5.994, 4.238, 1.033], [3.996, 0.0, 5.164], [3.996, 1.413, 7.23], [5.994, 2.826, 7.23], [5.994, 4.238, 5.164], [3.996, 5.651, 1.033], [3.996, 7.064, 3.099], [5.994, 8.476, 3.099], [5.994, 9.889, 1.033], [3.996, 5.651, 5.164], [3.996, 7.064, 7.23], [5.994, 8.476, 7.23], [5.994, 9.889, 5.164]]}, "structure_after_relaxing": {"cell_A": [[7.992, 0.0, 0.0], [0.0, 11.302, 0.0], [0.0, 0.0, 8.27]], "symbols": ["In", "P", "In", "P", "Ga", "P", "In", "P", "Ga", "P", "In", "P", "Ga", "P", "Ga", "P", "In", "P", "In", "P", "In", "Sb", "Ga", "P", "In", "P", "Ga", "Sb", "In", "P", "Ga", "P"], "positions_A": [[0.064, 0.099, 0.989], [0.022, 1.279, 3.226], [1.932, 2.905, 3.142], [1.884, 4.39, 1.067], [-0.021, -0.062, 5.195], [-0.07, 1.403, 7.097], [1.826, 3.029, 7.212], [1.883, 4.404, 5.144], [-0.033, 5.737, 1.024], [-0.092, 6.909, 3.126], [1.923, 8.427, 3.113], [1.928, 9.734, 0.931], [-0.011, 5.721, 5.179], [0.011, 7.017, 7.211], [1.94, 8.452, 7.206], [1.869, 9.822, 5.257], [3.875, -0.031, 1.137], [3.97, 1.444, 3.147], [6.058, 2.861, 3.116], [6.139, 4.255, 0.942], [4.014, -0.154, 5.099], [4.083, 1.551, 7.22], [6.195, 2.976, 7.21], [6.13, 4.284, 5.251], [4.053, 5.727, 0.99], [4.084, 7.093, 3.135], [6.064, 8.327, 3.258], [6.018, 9.649, 1.055], [4.026, 5.678, 5.203], [3.976, 7.204, 7.191], [6.042, 8.362, 7.087], [6.119, 9.735, 5.155]]}}, "superlattice_before_relaxing": {"cell_A": [[7.992, 0.0, 0.0], [0.0, 11.302, 0.0], [0.0, 0.0, 32.527]], "symbols": ["Ge", "Ge", "Ge", "Ge", "Ge", "Ge", "Ge", "Ge", "Ge", "Ge", "Ge", "Ge", "Ge", "Ge", "Ge", "Ge", "Ge", "Ge", "Ge", "Ge", "Ge", "Ge", "Ge", "Ge", "Ge", "Ge", "Ge", "Ge", "Ge", "Ge", "Ge", "Ge", "Ge", "Ge", "Ge", "Ge", "Ge", "Ge", "Ge", "Ge", "Ge", "Ge", "Ge", "Ge", "Ge", "Ge", "Ge", "Ge", "Ge", "Ge", "Ge", "Ge", "Ge", "Ge", "Ge", "Ge", "Ge", "Ge", "Ge", "Ge", "Ge", "Ge", "Ge", "Ge", "In", "P", "In", "P", "Ga", "P", "In", "P", "Ga", "P", "In", "P", "Ga", "P", "Ga", "P", "In", "P", "In", "P", "In", "Sb", "Ga", "P", "In", "P", "Ga", "Sb", "In", "P", "Ga", "P", "In", "P", "In", "P", "Ga", "P", "In", "P", "Ga", "P", "In", "P", "Ga", "P", "Ga", "P", "In", "P", "In", "P", "In", "Sb", "Ga", "P", "In", "P", "Ga", "Sb", "In", "P", "Ga", "P"], "positions_A": [[0.0, 0.0, 0.999], [0.0, 1.413, 2.998], [1.998, 2.826, 2.998], [1.998, 4.238, 0.999], [0.0, 0.0, 4.996], [0.0, 1.413, 6.994], [1.998, 2.826, 6.994], [1.998, 4.238, 4.996], [0.0, 0.0, 8.993], [0.0, 1.413, 10.991], [1.998, 2.826, 10.991], [1.998, 4.238, 8.993], [0.0, 0.0, 12.99], [0.0, 1.413, 14.988], [1.998, 2.826, 14.988], [1.998, 4.238, 12.99], [0.0, 5.651, 0.999], [0.0, 7.064, 2.998], [1.998, 8.477, 2.998], [1.998, 9.889, 0.999], [0.0, 5.651, 4.996], [0.0, 7.064, 6.994], [1.998, 8.477, 6.994], [1.998, 9.889, 4.996], [0.0, 5.651, 8.993], [0.0, 7.064, 10.991], [1.998, 8.477, 10.991], [1.998, 9.889, 8.993], [0.0, 5.651, 12.99], [0.0, 7.064, 14.988], [1.998, 8.477, 14.988], [1.998, 9.889, 12.99], [3.996, 0.0, 0.999], [3.996, 1.413, 2.998], [5.994, 2.826, 2.998], [5.994, 4.238, 0.999], [3.996, 0.0, 4.996], [3.996, 1.413, 6.994], [5.994, 2.826, 6.994], [5.994, 4.238, 4.996], [3.996, 0.0, 8.993], [3.996, 1.413, 10.991], [5.994, 2.826, 10.991], [5.994, 4.238, 8.993], [3.996, 0.0, 12.99], [3.996, 1.413, 14.988], [5.994, 2.826, 14.988], [5.994, 4.238, 12.99], [3.996, 5.651, 0.999], [3.996, 7.064, 2.998], [5.994, 8.477, 2.998], [5.994, 9.889, 0.999], [3.996, 5.651, 4.996], [3.996, 7.064, 6.994], [5.994, 8.477, 6.994], [5.994, 9.889, 4.996], [3.996, 5.651, 8.993], [3.996, 7.064, 10.991], [5.994, 8.477, 10.991], [5.994, 9.889, 8.993], [3.996, 5.651, 12.99], [3.996, 7.064, 14.988], [5.994, 8.477, 14.988], [5.994, 9.889, 12.99], [0.064, 0.099, 16.976], [0.022, 1.279, 19.214], [1.932, 2.905, 19.129], [1.884, 4.39, 17.055], [7.971, 11.24, 21.182], [7.921, 1.403, 23.084], [1.826, 3.029, 23.2], [1.883, 4.404, 21.131], [7.959, 5.737, 17.012], [7.899, 6.909, 19.113], [1.923, 8.427, 19.101], [1.928, 9.734, 16.918], [7.981, 5.721, 21.166], [0.011, 7.017, 23.198], [1.94, 8.452, 23.193], [1.869, 9.822, 21.245], [3.875, 11.271, 17.124], [3.97, 1.444, 19.135], [6.058, 2.861, 19.104], [6.139, 4.255, 16.929], [4.014, 11.148, 21.087], [4.083, 1.551, 23.208], [6.195, 2.976, 23.198], [6.13, 4.284, 21.239], [4.053, 5.727, 16.977], [4.084, 7.093, 19.122], [6.064, 8.327, 19.246], [6.018, 9.649, 17.043], [4.026, 5.678, 21.19], [3.976, 7.204, 23.179], [6.042, 8.362, 23.074], [6.119, 9.735, 21.142], [0.064, 0.099, 25.246], [0.022, 1.279, 27.483], [1.932, 2.905, 27.399], [1.884, 4.39, 25.324], [7.971, 11.24, 29.452], [7.921, 1.403, 31.354], [1.826, 3.029, 31.47], [1.883, 4.404, 29.401], [7.959, 5.737, 25.281], [7.899, 6.909, 27.383], [1.923, 8.427, 27.37], [1.928, 9.734, 25.188], [7.981, 5.721, 29.436], [0.011, 7.017, 31.468], [1.94, 8.452, 31.463], [1.869, 9.822, 29.514], [3.875, 11.271, 25.394], [3.97, 1.444, 27.404], [6.058, 2.861, 27.373], [6.139, 4.255, 25.199], [4.014, 11.148, 29.356], [4.083, 1.551, 31.477], [6.195, 2.976, 31.467], [6.13, 4.284, 29.508], [4.053, 5.727, 25.247], [4.084, 7.093, 27.392], [6.064, 8.327, 27.515], [6.018, 9.649, 25.312], [4.026, 5.678, 29.46], [3.976, 7.204, 31.448], [6.042, 8.362, 31.344], [6.119, 9.735, 29.412]]}, "superlattice_after_relaxing": {"cell_A": [[7.992, 0.0, 0.0], [0.0, 11.302, 0.0], [0.0, 0.0, 32.527]], "symbols": ["Ge", "Ge", "Ge", "Ge", "Ge", "Ge", "Ge", "Ge", "Ge", "Ge", "Ge", "Ge", "Ge", "Ge", "Ge", "Ge", "Ge", "Ge", "Ge", "Ge", "Ge", "Ge", "Ge", "Ge", "Ge", "Ge", "Ge", "Ge", "Ge", "Ge", "Ge", "Ge", "Ge", "Ge", "Ge", "Ge", "Ge", "Ge", "Ge", "Ge", "Ge", "Ge", "Ge", "Ge", "Ge", "Ge", "Ge", "Ge", "Ge", "Ge", "Ge", "Ge", "Ge", "Ge", "Ge", "Ge", "Ge", "Ge", "Ge", "Ge", "Ge", "Ge", "Ge", "Ge", "In", "P", "In", "P", "Ga", "P", "In", "P", "Ga", "P", "In", "P", "Ga", "P", "Ga", "P", "In", "P", "In", "P", "In", "Sb", "Ga", "P", "In", "P", "Ga", "Sb", "In", "P", "Ga", "P", "In", "P", "In", "P", "Ga", "P", "In", "P", "Ga", "P", "In", "P", "Ga", "P", "Ga", "P", "In", "P", "In", "P", "In", "Sb", "Ga", "P", "In", "P", "Ga", "Sb", "In", "P", "Ga", "P"], "positions_A": [[-0.021, 0.056, 0.942], [0.002, 1.557, 2.904], [2.005, 2.971, 2.972], [1.973, 4.416, 1.005], [0.007, 0.142, 4.923], [0.004, 1.549, 6.938], [1.999, 2.963, 6.995], [2.006, 4.348, 4.989], [-0.002, 0.131, 8.935], [-0.006, 1.534, 10.94], [2.0, 2.93, 10.971], [1.998, 4.377, 8.991], [0.004, 0.153, 12.959], [0.023, 1.569, 14.947], [1.981, 3.008, 14.94], [1.994, 4.39, 12.93], [-0.011, 5.817, 0.977], [-0.005, 7.211, 2.988], [1.995, 8.602, 2.975], [1.964, 9.912, 0.918], [0.005, 5.751, 4.954], [0.003, 7.183, 6.952], [1.996, 8.608, 6.969], [2.006, 10.026, 4.969], [0.001, 5.795, 8.976], [-0.004, 7.22, 10.973], [1.999, 8.624, 10.993], [1.996, 10.021, 8.976], [0.011, 5.786, 12.953], [0.014, 7.049, 15.039], [1.974, 8.526, 14.973], [1.99, 10.032, 13.016], [4.004, -0.057, 1.116], [3.998, 1.532, 2.978], [5.991, 2.968, 2.934], [6.043, 4.335, 0.894], [3.996, 0.153, 4.994], [3.996, 1.555, 6.988], [5.997, 2.961, 6.977], [5.989, 4.352, 4.96], [4.0, 0.123, 8.959], [4.002, 1.522, 10.957], [5.991, 2.952, 10.988], [5.996, 4.376, 8.984], [3.992, 0.152, 12.979], [3.975, 1.604, 14.942], [6.012, 2.953, 14.973], [5.995, 4.396, 12.98], [4.023, 5.762, 0.948], [4.008, 7.192, 2.95], [6.002, 8.605, 3.007], [6.02, 9.887, 0.945], [3.995, 5.772, 4.944], [3.997, 7.195, 6.937], [6.0, 8.605, 6.961], [5.992, 10.04, 4.979], [3.997, 5.793, 8.943], [4.001, 7.216, 10.93], [5.994, 8.636, 10.97], [5.998, 10.018, 8.956], [3.982, 5.784, 12.897], [3.973, 7.124, 14.909], [6.011, 8.43, 14.839], [6.001, 10.036, 12.987], [0.104, 0.05, 17.036], [0.02, 1.137, 19.314], [1.931, 2.75, 19.135], [1.903, 4.182, 16.996], [7.969, 11.094, 21.255], [7.918, 1.263, 23.145], [1.829, 2.884, 23.189], [1.88, 4.28, 21.125], [7.968, 5.576, 17.041], [7.915, 6.762, 19.137], [1.933, 8.3, 19.132], [1.994, 9.706, 16.999], [7.979, 5.605, 21.209], [0.012, 6.894, 23.237], [1.944, 8.325, 23.23], [1.866, 9.68, 21.281], [3.884, 11.356, 16.982], [3.972, 1.303, 19.149], [6.055, 2.708, 19.172], [6.089, 4.134, 17.017], [4.018, 10.989, 21.084], [4.087, 1.402, 23.206], [6.193, 2.837, 23.219], [6.132, 4.163, 21.278], [4.021, 5.621, 17.024], [4.079, 6.955, 19.179], [6.063, 8.181, 19.247], [5.992, 9.653, 17.112], [4.023, 5.549, 21.251], [3.974, 7.071, 23.24], [6.038, 8.23, 23.112], [6.125, 9.58, 21.163], [0.064, -0.028, 25.314], [0.025, 1.17, 27.541], [1.928, 2.807, 27.418], [1.879, 4.246, 25.319], [7.959, 11.083, 29.477], [7.89, 1.219, 31.412], [1.805, 2.855, 31.497], [1.883, 4.277, 29.448], [7.957, 5.594, 25.298], [7.902, 6.76, 27.4], [1.924, 8.282, 27.366], [1.932, 9.615, 25.212], [7.967, 5.599, 29.471], [-0.006, 7.024, 31.448], [1.956, 8.421, 31.491], [1.874, 9.687, 29.484], [3.876, 11.158, 25.424], [3.963, 1.34, 27.435], [6.056, 2.742, 27.376], [6.135, 4.121, 25.209], [4.017, 11.006, 29.352], [4.083, 1.376, 31.507], [6.184, 2.853, 31.476], [6.123, 4.145, 29.514], [4.045, 5.582, 25.299], [4.077, 6.936, 27.453], [6.059, 8.166, 27.54], [6.013, 9.521, 25.353], [4.031, 5.565, 29.561], [3.999, 7.135, 31.555], [6.031, 8.427, 31.495], [6.108, 9.59, 29.42]]}, "run_times": ["r²SCAN+rVV10 relaxation of a strained layer in VASP, 2 runs (4 to 32 atoms): 121 to 1,849 s each on 16 vCPUs (AMD EPYC, Intel Xeon).", "r²SCAN and HSE06 levels of a strained layer in VASP, 2 runs (4 to 32 atoms): 413 to 1,700 s each on 16 vCPUs (AMD EPYC, Intel Xeon).", "r²SCAN levels of a strained layer, without and with spin–orbit coupling, in VASP, 2 runs (4 to 32 atoms): 45 to 930 s each on 16 vCPUs (AMD EPYC, Intel Xeon).", "r²SCAN relaxation of the superlattice in VASP (128 atoms): 2,095 s on 60 vCPUs (Intel Xeon)."]}